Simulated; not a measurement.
{"formula": "La6Ir2SeS3", "space_group": "C2/m", "property": "plasma frequency and Fermi velocity", "method": {"name": "r²SCAN+rVV10", "program": "The DFT code and BoltzTraP2 26.3.1", "known_error": "In our tests on 28 metals, its plasma frequencies missed the measured ones by 13% in the median and were mostly too high, most of all in the magnets Fe and FeSn, at 1.7 and 2.6 times the measured."}, "notes": ["BoltzTraP2 interpolated the bands from 1411 irreducible k-points. The sums over the Fermi surface are at 300 K, without spin–orbit coupling. The plasma frequency is Drude's, unscreened. All electrons are taken to have one mean free path λ, which isn't calculated. Correlations that make electrons heavier are left out."], "values": {"plasma_frequency_eV": 2.17, "rms_fermi_velocity_1e5_m_per_s": 2.89, "resistivity_times_mean_free_path_1e-16_ohm_m2": 33.3, "lowest_plasma_frequency_eV": 1.66, "highest_plasma_frequency_eV": 2.49, "resistivity_times_mean_free_path_along_best_axis_1e-16_ohm_m2": 26.7, "resistivity_times_mean_free_path_along_worst_axis_1e-16_ohm_m2": 46.4}, "structure": {"cell": {"a": 18.453, "b": 4.15, "c": 8.62, "beta": 104.81}, "sites": [["La", "4i", 0.1712, 0, 0.5775], ["La", "4i", 0.172, 0, 0.1032], ["La", "4i", 0.492, 0, 0.737], ["Ir", "4i", 0.333, 0, 0.667], ["Se", "2a", 0, 0, 0], ["S", "2c", 0, 0, 0.5], ["S", "4i", 0.3405, 0, 0.1615]], "relaxed_in": "r²SCAN+rVV10", "starting_structure": "a calculated one from the Alexandria database"}, "ground_state": {"method": "r²SCAN+rVV10", "program": "dft", "energy_above_hull_meV_per_atom": 29, "magnetic_order": "none"}, "notes_on_the_results": {"notes": ["The plasma frequency is 2.49 eV along b, 2.29 at 7° from the normal to the ab plane and 1.66 at 7° from a, with a root mean square of 2.17. On their own k-mesh, these sums have 0.58 states per eV and atom at the Fermi level.", "The resistivity times λ is 26.7 × 10⁻¹⁶ Ω m² along b, 32.2 at 7° from the normal to the ab plane and 46.4 at 7° from a, with a harmonic mean of 33.3."]}, "run_times": {"this_property": ["r²SCAN+rVV10 single point with band energies, 7 runs (12 atoms, 160 k-points): from 16 s (bands at 80 k-points) to 83 s (bands at 1,411 k-points) on 16 vCPUs (AMD EPYC), summing to 4.0 min.", "BoltzTraP2, band interpolation and Boltzmann transport, 4 runs (12 atoms, 5 bands): from 3 s (80 irreducible k-points) to 14 s (1,411 irreducible k-points) on 4 vCPUs (AMD EPYC), summing to 24 s.", "Together these used 66 vCPU-minutes."]}}